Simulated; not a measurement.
{"formula": "MnCu5In2", "space_group": "P4/mmm", "property": "plasma frequency and Fermi velocity", "method": {"name": "r²SCAN", "program": "The DFT code and BoltzTraP2 26.3.1", "known_error": "In our tests on 28 metals, its plasma frequencies missed the measured ones by 13% in the median and were mostly too high, most of all in the magnets Fe and FeSn, at 1.7 and 2.6 times the measured."}, "notes": ["BoltzTraP2 interpolated the bands from 105 irreducible k-points. The sums over the Fermi surface are at 300 K, without spin–orbit coupling. The plasma frequency is Drude's, unscreened. All electrons are taken to have one mean free path λ, which isn't calculated. Correlations that make electrons heavier are left out.", "These are the figures of the magnetic order that is given, and can change much with that order.", "The remaining notes are on the crystal's structure and ground state.", "r²SCAN can give a metal moments that are too large, or that the real one lacks, and can choose the wrong order."], "caution": "The crystal's structure or ground state is in some doubt; see the notes after the results.", "structure": {"cell": {"a": 4.362, "c": 6.008}, "sites": [["Mn", "1a", 0, 0, 0], ["Cu", "1d", 0.5, 0.5, 0.5], ["Cu", "4i", 0, 0.5, 0.2564], ["In", "1b", 0, 0, 0.5], ["In", "1c", 0.5, 0.5, 0]], "relaxed_in": "r²SCAN", "starting_structure": "a calculated one from the Open Quantum Materials Database"}, "values": {"plasma_frequency_eV": 5.48, "rms_fermi_velocity_1e5_m_per_s": 8.16, "resistivity_times_mean_free_path_1e-16_ohm_m2": 14.2, "lowest_plasma_frequency_eV": 3.65, "highest_plasma_frequency_eV": 6.19, "resistivity_times_mean_free_path_along_best_axis_1e-16_ohm_m2": 11.4, "resistivity_times_mean_free_path_along_worst_axis_1e-16_ohm_m2": 28.3}, "ground_state": {"method": "r²SCAN", "program": "dft", "energy_above_hull_meV_per_atom": 54, "magnetic_order": "antiferromagnetic"}, "notes_on_the_results": {"notes": ["The plasma frequency is 6.19 eV in the ab plane and 3.65 along c, with a root mean square of 5.48. On their own k-mesh, these sums have 0.25 states per eV and atom at the Fermi level.", "The resistivity times λ is 11.4 × 10⁻¹⁶ Ω m² in the ab plane and 28.3 along c, with a harmonic mean of 14.2.", "The remaining notes are on the crystal's structure and ground state.", "Against the structure on which the magnetic orders were first compared, the lowest one's relaxation strains the crystal by up to 1.0%."]}, "run_times": {"this_property": ["r²SCAN single point with band energies, 4 runs (16 atoms, 384 k-points, spin-polarised): from 22 s (bands at 45 k-points) to 51 s (bands at 160 k-points) on 16 vCPUs (AMD EPYC), summing to 2.2 min.", "BoltzTraP2, band interpolation and Boltzmann transport, 2 runs (16 atoms, 14 bands): 11 s (45 irreducible k-points) and 13 s (105 irreducible k-points) on 4 vCPUs (AMD EPYC).", "Together these used 38 vCPU-minutes."]}}